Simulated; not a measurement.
{"formula": "Cs2LiNd(BO3)2", "space_group": "Pbcm", "property": "infrared spectrum", "method": {"name": "r²SCAN, from the harmonic vibrations at Γ and the Born charges", "program": "our DFT code", "known_error": "In our tests of r²SCAN on 200 measured infrared and Raman lines of 41 crystals, half of the frequencies were within 1.6% and nine in ten within 7%, soft ones worst, but no intensity was compared with a measurement; none of those tests used our PAW files with 4f in the core."}, "notes": ["By symmetry, the optical modes are 20Ag + 22B1g + 16B2g + 14B3g, seen in Raman spectra alone; 15B1u + 21B2u + 19B3u, seen in infrared spectra alone; and 14Au, seen in neither.", "Only a few kinds of bond are examined in naming a mode's motion, so it may also stretch others.", "The lines are at their harmonic, transverse frequencies. Stability away from Γ wasn't calculated. Intensities are areas, averaged over directions and for a mole of the formula as it's written. A relative one has the largest as 100, and is null where symmetry forbids the line. Brackets give the direction of the field that is absorbed. Only the main shares of the kinetic energy are given.", "The remaining notes are on the crystal's structure and ground state.", "Nd is calculated as trivalent, with its 4f electrons held in the core, so their moment and levels are left out. Its PAW file is pslibrary's, regenerated with an added f projector that was set by agreement with VASP.", "The gap in r²SCAN is usually too narrow, but the 4f levels that are left out, above all Pr's and Tb's, can really lie inside a wide gap, and make the real one narrower still."], "caution": "Some of these results are doubtful; see the notes after them.", "structure": {"cell": {"a": 7.223, "b": 9.976, "c": 10.338}, "sites": [["Cs", "8e", 0.2243, 0.0771, 0.0531], ["Li", "4d", 0.0519, 0.3381, 0.25], ["Nd", "4d", 0.3585, 0.7254, 0.25], ["B", "4c", 0.8084, 0.25, 0], ["B", "4d", 0.343, 0.4316, 0.25], ["O", "4c", 0.6158, 0.25, 0], ["O", "4d", 0.1892, 0.5134, 0.25], ["O", "4d", 0.3201, 0.294, 0.25], ["O", "4d", 0.4834, 0.9883, 0.25], ["O", "8e", 0.1018, 0.7118, 0.6112]], "relaxed_in": "r²SCAN", "starting_structure": "a measured one from the Crystallography Open Database"}, "values": {"infrared_active_lines": 55, "strongest_line_cm-1": 1255, "its_intensity_km_per_mol": 1215, "total_intensity_km_per_mol": 7000, "highest_polar_longitudinal_frequency_cm-1": 1358, "lines": [{"frequency_cm-1": 25, "symmetry": "B2g", "relative_intensity": null, "raman_active": true, "kinetic_energy": "Cs 88%"}, {"frequency_cm-1": 35, "symmetry": "B1u (∥ c)", "relative_intensity": 0, "raman_active": false, "kinetic_energy": "Cs 93%"}, {"frequency_cm-1": 41, "symmetry": "Au", "relative_intensity": null, "raman_active": false, "kinetic_energy": "Cs 98%"}, {"frequency_cm-1": 44, "symmetry": "B2u (∥ b)", "relative_intensity": 0, "raman_active": false, "kinetic_energy": "Cs 98%"}, {"frequency_cm-1": 45, "symmetry": "B3g", "relative_intensity": null, "raman_active": true, "kinetic_energy": "Cs 96%"}, {"frequency_cm-1": 54, "symmetry": "B1g", "relative_intensity": null, "raman_active": true, "kinetic_energy": "Cs 97%"}, {"frequency_cm-1": 56, "symmetry": "B2g", "relative_intensity": null, "raman_active": true, "kinetic_energy": "Nd 41%, Cs 38%, O 17%"}, {"frequency_cm-1": 56, "symmetry": "B1u (∥ c)", "relative_intensity": 0, "raman_active": false, "kinetic_energy": "Cs 94%"}, {"frequency_cm-1": 57, "symmetry": "Ag", "relative_intensity": null, "raman_active": true, "kinetic_energy": "Cs 83%"}, {"frequency_cm-1": 58, "symmetry": "B3u (∥ a)", "relative_intensity": 3, "raman_active": false, "kinetic_energy": "Cs 74%"}, {"frequency_cm-1": 64, "symmetry": "Au", "relative_intensity": null, "raman_active": false, "kinetic_energy": "Cs 87%"}, {"frequency_cm-1": 65, "symmetry": "B2g", "relative_intensity": null, "raman_active": true, "kinetic_energy": "Cs 84%"}, {"frequency_cm-1": 65, "symmetry": "B1g", "relative_intensity": null, "raman_active": true, "kinetic_energy": "Cs 88%"}, {"frequency_cm-1": 66, "symmetry": "Ag", "relative_intensity": null, "raman_active": true, "kinetic_energy": "Nd 52%, Cs 27%, O 17%"}, {"frequency_cm-1": 82, "symmetry": "Ag", "relative_intensity": null, "raman_active": true, "kinetic_energy": "Nd 39%, Cs 39%, O 18%"}, {"frequency_cm-1": 83, "symmetry": "B1g", "relative_intensity": null, "raman_active": true, "kinetic_energy": "Cs 59%, Nd 28%"}, {"frequency_cm-1": 86, "symmetry": "B3g", "relative_intensity": null, "raman_active": true, "kinetic_energy": "Cs 86%"}, {"frequency_cm-1": 88, "symmetry": "B2u (∥ b)", "relative_intensity": 2, "raman_active": false, "kinetic_energy": "Cs 47%, Nd 36%, O 15%"}, {"frequency_cm-1": 89, "symmetry": "Au", "relative_intensity": null, "raman_active": false, "kinetic_energy": "Cs 62%, Nd 22%"}, {"frequency_cm-1": 89, "symmetry": "B2g", "relative_intensity": null, "raman_active": true, "kinetic_energy": "Cs 57%, Nd 30%"}, {"frequency_cm-1": 91, "symmetry": "B1u (∥ c)", "relative_intensity": 0, "raman_active": false, "kinetic_energy": "Cs 49%, Nd 43%"}, {"frequency_cm-1": 92, "symmetry": "B3u (∥ a)", "relative_intensity": 2, "raman_active": false, "kinetic_energy": "Cs 79%"}, {"frequency_cm-1": 92, "symmetry": "B2u (∥ b)", "relative_intensity": 0, "raman_active": false, "kinetic_energy": "Cs 93%"}, {"frequency_cm-1": 97, "symmetry": "B3g", "relative_intensity": null, "raman_active": true, "kinetic_energy": "Cs 98%"}, {"frequency_cm-1": 101, "symmetry": "B1g", "relative_intensity": null, "raman_active": true, "kinetic_energy": "Nd 47%, O 35%"}, {"frequency_cm-1": 101, "symmetry": "B3u (∥ a)", "relative_intensity": 0, "raman_active": false, "kinetic_energy": "Cs 60%, Nd 33%"}, {"frequency_cm-1": 102, "symmetry": "Ag", "relative_intensity": null, "raman_active": true, "kinetic_energy": "Cs 65%, Nd 19%"}, {"frequency_cm-1": 105, "symmetry": "Ag", "relative_intensity": null, "raman_active": true, "kinetic_energy": "Cs 80%, Nd 16%"}, {"frequency_cm-1": 110, "symmetry": "Au", "relative_intensity": null, "raman_active": false, "kinetic_energy": "Cs 45%, O 29%, Nd 22%"}, {"frequency_cm-1": 111, "symmetry": "B2u (∥ b)", "relative_intensity": 5, "raman_active": false, "kinetic_energy": "Nd 54%, O 39%"}, {"frequency_cm-1": 116, "symmetry": "B1g", "relative_intensity": null, "raman_active": true, "kinetic_energy": "Nd 46%, Cs 37%"}, {"frequency_cm-1": 117, "symmetry": "B3g", "relative_intensity": null, "raman_active": true, "kinetic_energy": "Nd 61%, O 21%"}, {"frequency_cm-1": 123, "symmetry": "B3u (∥ a)", "relative_intensity": 2, "raman_active": false, "kinetic_energy": "Nd 40%, Cs 32%, O 25%"}, {"frequency_cm-1": 125, "symmetry": "B2g", "relative_intensity": null, "raman_active": true, "kinetic_energy": "O 77%, Cs 16%"}, {"frequency_cm-1": 130, "symmetry": "Ag", "relative_intensity": null, "raman_active": true, "kinetic_energy": "O 80%", "motion": "shifts BO₃ groups"}, {"frequency_cm-1": 131, "symmetry": "B1u (∥ c)", "relative_intensity": 16, "raman_active": false, "kinetic_energy": "O 87%"}, {"frequency_cm-1": 131, "symmetry": "B2u (∥ b)", "relative_intensity": 15, "raman_active": false, "kinetic_energy": "O 67%, Nd 22%", "motion": "shifts BO₃ groups"}, {"frequency_cm-1": 133, "symmetry": "B2g", "relative_intensity": null, "raman_active": true, "kinetic_energy": "O 80%"}, {"frequency_cm-1": 144, "symmetry": "B1g", "relative_intensity": null, "raman_active": true, "kinetic_energy": "O 85%", "motion": "stretches Nd–O"}, {"frequency_cm-1": 145, "symmetry": "B3g", "relative_intensity": null, "raman_active": true, "kinetic_energy": "O 87%", "motion": "turns BO₃ groups"}, {"frequency_cm-1": 150, "symmetry": "B1u (∥ c)", "relative_intensity": 5, "raman_active": false, "kinetic_energy": "O 90%", "motion": "turns BO₃ groups"}, {"frequency_cm-1": 153, "symmetry": "B2g", "relative_intensity": null, "raman_active": true, "kinetic_energy": "O 87%", "motion": "turns BO₃ groups"}, {"frequency_cm-1": 157, "symmetry": "Au", "relative_intensity": null, "raman_active": false, "kinetic_energy": "O 76%"}, {"frequency_cm-1": 161, "symmetry": "B3u (∥ a)", "relative_intensity": 5, "raman_active": false, "kinetic_energy": "O 67%, Nd 24%", "motion": "stretches Nd–O"}, {"frequency_cm-1": 161, "symmetry": "B1u (∥ c)", "relative_intensity": 5, "raman_active": false, "kinetic_energy": "O 92%", "motion": "turns BO₃ groups"}, {"frequency_cm-1": 166, "symmetry": "B2u (∥ b)", "relative_intensity": 0, "raman_active": false, "kinetic_energy": "O 76%, Nd 20%", "motion": "turns BO₃ groups"}, {"frequency_cm-1": 169, "symmetry": "B1g", "relative_intensity": null, "raman_active": true, "kinetic_energy": "O 78%, Nd 17%", "motion": "turns BO₃ groups"}, {"frequency_cm-1": 173, "symmetry": "B1u (∥ c)", "relative_intensity": 0, "raman_active": false, "kinetic_energy": "O 84%"}, {"frequency_cm-1": 179, "symmetry": "Au", "relative_intensity": null, "raman_active": false, "kinetic_energy": "O 86%"}, {"frequency_cm-1": 181, "symmetry": "B3g", "relative_intensity": null, "raman_active": true, "kinetic_energy": "O 97%", "motion": "turns BO₃ groups"}, {"frequency_cm-1": 186, "symmetry": "B2u (∥ b)", "relative_intensity": 11, "raman_active": false, "kinetic_energy": "O 69%", "motion": "shifts BO₃ groups"}, {"frequency_cm-1": 187, "symmetry": "B2g", "relative_intensity": null, "raman_active": true, "kinetic_energy": "O 93%", "motion": "turns BO₃ groups"}, {"frequency_cm-1": 190, "symmetry": "Au", "relative_intensity": null, "raman_active": false, "kinetic_energy": "O 80%"}, {"frequency_cm-1": 195, "symmetry": "B1u (∥ c)", "relative_intensity": 9, "raman_active": false, "kinetic_energy": "O 91%", "motion": "turns BO₃ groups"}, {"frequency_cm-1": 196, "symmetry": "B1g", "relative_intensity": null, "raman_active": true, "kinetic_energy": "O 67%", "motion": "shifts BO₃ groups"}, {"frequency_cm-1": 198, "symmetry": "B3g", "relative_intensity": null, "raman_active": true, "kinetic_energy": "O 84%"}, {"frequency_cm-1": 203, "symmetry": "B2g", "relative_intensity": null, "raman_active": true, "kinetic_energy": "O 87%", "motion": "shifts BO₃ groups"}, {"frequency_cm-1": 208, "symmetry": "B1u (∥ c)", "relative_intensity": 0, "raman_active": false, "kinetic_energy": "O 84%", "motion": "shifts BO₃ groups"}, {"frequency_cm-1": 214, "symmetry": "B3g", "relative_intensity": null, "raman_active": true, "kinetic_energy": "O 88%"}, {"frequency_cm-1": 214, "symmetry": "B3u (∥ a)", "relative_intensity": 5, "raman_active": false, "kinetic_energy": "O 76%"}, {"frequency_cm-1": 215, "symmetry": "Ag", "relative_intensity": null, "raman_active": true, "kinetic_energy": "O 57%, Nd 30%"}, {"frequency_cm-1": 217, "symmetry": "B2u (∥ b)", "relative_intensity": 5, "raman_active": false, "kinetic_energy": "O 71%", "motion": "shifts BO₃ groups"}, {"frequency_cm-1": 222, "symmetry": "Ag", "relative_intensity": null, "raman_active": true, "kinetic_energy": "O 72%"}, {"frequency_cm-1": 223, "symmetry": "Au", "relative_intensity": null, "raman_active": false, "kinetic_energy": "O 85%", "motion": "turns BO₃ groups"}, {"frequency_cm-1": 224, "symmetry": "B1g", "relative_intensity": null, "raman_active": true, "kinetic_energy": "O 75%, Nd 15%", "motion": "stretches Nd–O"}, {"frequency_cm-1": 231, "symmetry": "B2g", "relative_intensity": null, "raman_active": true, "kinetic_energy": "O 85%"}, {"frequency_cm-1": 248, "symmetry": "B2u (∥ b)", "relative_intensity": 0, "raman_active": false, "kinetic_energy": "O 89%", "motion": "stretches Nd–O"}, {"frequency_cm-1": 252, "symmetry": "Au", "relative_intensity": null, "raman_active": false, "kinetic_energy": "O 81%"}, {"frequency_cm-1": 252, "symmetry": "B3u (∥ a)", "relative_intensity": 16, "raman_active": false, "kinetic_energy": "O 55%, Nd 26%"}, {"frequency_cm-1": 260, "symmetry": "B1g", "relative_intensity": null, "raman_active": true, "kinetic_energy": "O 75%", "motion": "shifts BO₃ groups"}, {"frequency_cm-1": 267, "symmetry": "B3u (∥ a)", "relative_intensity": 2, "raman_active": false, "kinetic_energy": "O 73%", "motion": "shifts BO₃ groups"}, {"frequency_cm-1": 269, "symmetry": "B1u (∥ c)", "relative_intensity": 9, "raman_active": false, "kinetic_energy": "O 82%", "motion": "turns BO₃ groups"}, {"frequency_cm-1": 269, "symmetry": "B3g", "relative_intensity": null, "raman_active": true, "kinetic_energy": "O 69%, Nd 20%"}, {"frequency_cm-1": 269, "symmetry": "B2g", "relative_intensity": null, "raman_active": true, "kinetic_energy": "O 82%", "motion": "turns BO₃ groups"}, {"frequency_cm-1": 271, "symmetry": "Ag", "relative_intensity": null, "raman_active": true, "kinetic_energy": "O 74%, B 16%", "motion": "shifts BO₃ groups"}, {"frequency_cm-1": 288, "symmetry": "B1g", "relative_intensity": null, "raman_active": true, "kinetic_energy": "O 76%", "motion": "stretches Nd–O"}, {"frequency_cm-1": 295, "symmetry": "B2u (∥ b)", "relative_intensity": 2, "raman_active": false, "kinetic_energy": "O 74%, Li 15%", "motion": "stretches Nd–O"}, {"frequency_cm-1": 296, "symmetry": "B3u (∥ a)", "relative_intensity": 1, "raman_active": false, "kinetic_energy": "O 61%, Li 30%"}, {"frequency_cm-1": 297, "symmetry": "Ag", "relative_intensity": null, "raman_active": true, "kinetic_energy": "O 78%", "motion": "turns BO₃ groups"}, {"frequency_cm-1": 337, "symmetry": "B1g", "relative_intensity": null, "raman_active": true, "kinetic_energy": "O 62%, Li 26%", "motion": "shifts BO₃ groups"}, {"frequency_cm-1": 340, "symmetry": "B2u (∥ b)", "relative_intensity": 5, "raman_active": false, "kinetic_energy": "O 77%", "motion": "shifts BO₃ groups"}, {"frequency_cm-1": 349, "symmetry": "Ag", "relative_intensity": null, "raman_active": true, "kinetic_energy": "Li 76%, O 21%"}, {"frequency_cm-1": 349, "symmetry": "B2u (∥ b)", "relative_intensity": 13, "raman_active": false, "kinetic_energy": "Li 73%, O 23%"}, {"frequency_cm-1": 375, "symmetry": "B3u (∥ a)", "relative_intensity": 1, "raman_active": false, "kinetic_energy": "Li 58%, O 35%"}, {"frequency_cm-1": 376, "symmetry": "B1g", "relative_intensity": null, "raman_active": true, "kinetic_energy": "Li 52%, O 38%"}, {"frequency_cm-1": 450, "symmetry": "Au", "relative_intensity": null, "raman_active": false, "kinetic_energy": "Li 89%"}, {"frequency_cm-1": 454, "symmetry": "B1u (∥ c)", "relative_intensity": 34, "raman_active": false, "kinetic_energy": "Li 79%, O 20%"}, {"frequency_cm-1": 455, "symmetry": "B2g", "relative_intensity": null, "raman_active": true, "kinetic_energy": "Li 79%, O 20%"}, {"frequency_cm-1": 457, "symmetry": "B3g", "relative_intensity": null, "raman_active": true, "kinetic_energy": "Li 85%"}, {"frequency_cm-1": 523, "symmetry": "B1g", "relative_intensity": null, "raman_active": true, "kinetic_energy": "Li 80%, O 19%"}, {"frequency_cm-1": 529, "symmetry": "B2u (∥ b)", "relative_intensity": 5, "raman_active": false, "kinetic_energy": "Li 82%, O 17%"}, {"frequency_cm-1": 531, "symmetry": "Ag", "relative_intensity": null, "raman_active": true, "kinetic_energy": "Li 88%"}, {"frequency_cm-1": 539, "symmetry": "B3u (∥ a)", "relative_intensity": 40, "raman_active": false, "kinetic_energy": "Li 89%"}, {"frequency_cm-1": 582, "symmetry": "Ag", "relative_intensity": null, "raman_active": true, "kinetic_energy": "O 91%", "motion": "bends BO₃ groups"}, {"frequency_cm-1": 582, "symmetry": "B2u (∥ b)", "relative_intensity": 5, "raman_active": false, "kinetic_energy": "O 91%", "motion": "bends BO₃ groups"}, {"frequency_cm-1": 588, "symmetry": "B3u (∥ a)", "relative_intensity": 2, "raman_active": false, "kinetic_energy": "O 88%", "motion": "bends BO₃ groups"}, {"frequency_cm-1": 591, "symmetry": "Au", "relative_intensity": null, "raman_active": false, "kinetic_energy": "O 87%", "motion": "bends BO₃ groups"}, {"frequency_cm-1": 594, "symmetry": "Ag", "relative_intensity": null, "raman_active": true, "kinetic_energy": "O 87%", "motion": "bends BO₃ groups"}, {"frequency_cm-1": 595, "symmetry": "B3g", "relative_intensity": null, "raman_active": true, "kinetic_energy": "O 84%", "motion": "bends BO₃ groups"}, {"frequency_cm-1": 597, "symmetry": "B1g", "relative_intensity": null, "raman_active": true, "kinetic_energy": "O 89%", "motion": "bends BO₃ groups"}, {"frequency_cm-1": 611, "symmetry": "B3u (∥ a)", "relative_intensity": 0, "raman_active": false, "kinetic_energy": "O 96%", "motion": "bends BO₃ groups"}, {"frequency_cm-1": 624, "symmetry": "B1u (∥ c)", "relative_intensity": 0, "raman_active": false, "kinetic_energy": "O 78%", "motion": "bends BO₃ groups"}, {"frequency_cm-1": 624, "symmetry": "B2g", "relative_intensity": null, "raman_active": true, "kinetic_energy": "O 78%", "motion": "bends BO₃ groups"}, {"frequency_cm-1": 625, "symmetry": "B2u (∥ b)", "relative_intensity": 0, "raman_active": false, "kinetic_energy": "O 87%", "motion": "bends BO₃ groups"}, {"frequency_cm-1": 631, "symmetry": "B3u (∥ a)", "relative_intensity": 3, "raman_active": false, "kinetic_energy": "O 94%", "motion": "bends BO₃ groups"}, {"frequency_cm-1": 632, "symmetry": "B1g", "relative_intensity": null, "raman_active": true, "kinetic_energy": "O 94%", "motion": "bends BO₃ groups"}, {"frequency_cm-1": 642, "symmetry": "Ag", "relative_intensity": null, "raman_active": true, "kinetic_energy": "O 96%", "motion": "bends BO₃ groups"}, {"frequency_cm-1": 647, "symmetry": "B1g", "relative_intensity": null, "raman_active": true, "kinetic_energy": "O 79%", "motion": "bends BO₃ groups"}, {"frequency_cm-1": 653, "symmetry": "B2u (∥ b)", "relative_intensity": 0, "raman_active": false, "kinetic_energy": "O 87%", "motion": "bends BO₃ groups"}, {"frequency_cm-1": 749, "symmetry": "B1u (∥ c)", "relative_intensity": 10, "raman_active": false, "kinetic_energy": "B 82%, O 18%", "motion": "bends BO₃ groups"}, {"frequency_cm-1": 749, "symmetry": "B2g", "relative_intensity": null, "raman_active": true, "kinetic_energy": "B 82%, O 18%", "motion": "bends BO₃ groups"}, {"frequency_cm-1": 750, "symmetry": "Au", "relative_intensity": null, "raman_active": false, "kinetic_energy": "B 81%, O 18%", "motion": "bends BO₃ groups"}, {"frequency_cm-1": 755, "symmetry": "B3g", "relative_intensity": null, "raman_active": true, "kinetic_energy": "B 79%, O 20%", "motion": "bends BO₃ groups"}, {"frequency_cm-1": 763, "symmetry": "B1u (∥ c)", "relative_intensity": 0, "raman_active": false, "kinetic_energy": "B 81%, O 18%", "motion": "bends BO₃ groups"}, {"frequency_cm-1": 765, "symmetry": "B2u (∥ b)", "relative_intensity": 9, "raman_active": false, "kinetic_energy": "B 80%, O 20%", "motion": "bends BO₃ groups"}, {"frequency_cm-1": 766, "symmetry": "B2g", "relative_intensity": null, "raman_active": true, "kinetic_energy": "B 80%, O 19%", "motion": "bends BO₃ groups"}, {"frequency_cm-1": 768, "symmetry": "B1g", "relative_intensity": null, "raman_active": true, "kinetic_energy": "B 79%, O 21%", "motion": "bends BO₃ groups"}, {"frequency_cm-1": 909, "symmetry": "B3u (∥ a)", "relative_intensity": 0, "raman_active": false, "kinetic_energy": "O 100%", "motion": "stretches B–O symmetrically"}, {"frequency_cm-1": 909, "symmetry": "B1g", "relative_intensity": null, "raman_active": true, "kinetic_energy": "O 100%", "motion": "stretches B–O symmetrically"}, {"frequency_cm-1": 910, "symmetry": "Ag", "relative_intensity": null, "raman_active": true, "kinetic_energy": "O 100%", "motion": "stretches B–O symmetrically"}, {"frequency_cm-1": 912, "symmetry": "B2u (∥ b)", "relative_intensity": 0, "raman_active": false, "kinetic_energy": "O 100%", "motion": "stretches B–O symmetrically"}, {"frequency_cm-1": 931, "symmetry": "Au", "relative_intensity": null, "raman_active": false, "kinetic_energy": "O 98%", "motion": "stretches B–O symmetrically"}, {"frequency_cm-1": 932, "symmetry": "B3g", "relative_intensity": null, "raman_active": true, "kinetic_energy": "O 98%", "motion": "stretches B–O symmetrically"}, {"frequency_cm-1": 936, "symmetry": "Ag", "relative_intensity": null, "raman_active": true, "kinetic_energy": "O 98%", "motion": "stretches B–O symmetrically"}, {"frequency_cm-1": 937, "symmetry": "B3u (∥ a)", "relative_intensity": 0, "raman_active": false, "kinetic_energy": "O 98%", "motion": "stretches B–O symmetrically"}, {"frequency_cm-1": 1212, "symmetry": "B3g", "relative_intensity": null, "raman_active": true, "kinetic_energy": "B 72%, O 27%", "motion": "stretches B–O antisymmetrically"}, {"frequency_cm-1": 1212, "symmetry": "Au", "relative_intensity": null, "raman_active": false, "kinetic_energy": "B 72%, O 27%", "motion": "stretches B–O antisymmetrically"}, {"frequency_cm-1": 1224, "symmetry": "Ag", "relative_intensity": null, "raman_active": true, "kinetic_energy": "B 72%, O 28%", "motion": "stretches B–O antisymmetrically"}, {"frequency_cm-1": 1227, "symmetry": "B3u (∥ a)", "relative_intensity": 78, "raman_active": false, "kinetic_energy": "B 71%, O 29%", "motion": "stretches B–O antisymmetrically"}, {"frequency_cm-1": 1255, "symmetry": "Ag", "relative_intensity": null, "raman_active": true, "kinetic_energy": "B 75%, O 25%", "motion": "stretches B–O antisymmetrically"}, {"frequency_cm-1": 1255, "symmetry": "B2u (∥ b)", "relative_intensity": 100, "raman_active": false, "kinetic_energy": "B 75%, O 24%", "motion": "stretches B–O antisymmetrically"}, {"frequency_cm-1": 1270, "symmetry": "B1g", "relative_intensity": null, "raman_active": true, "kinetic_energy": "B 74%, O 26%", "motion": "stretches B–O antisymmetrically"}, {"frequency_cm-1": 1274, "symmetry": "B2u (∥ b)", "relative_intensity": 2, "raman_active": false, "kinetic_energy": "B 74%, O 26%", "motion": "stretches B–O antisymmetrically"}, {"frequency_cm-1": 1276, "symmetry": "B3u (∥ a)", "relative_intensity": 29, "raman_active": false, "kinetic_energy": "B 74%, O 26%", "motion": "stretches B–O antisymmetrically"}, {"frequency_cm-1": 1277, "symmetry": "Ag", "relative_intensity": null, "raman_active": true, "kinetic_energy": "B 74%, O 26%", "motion": "stretches B–O antisymmetrically"}, {"frequency_cm-1": 1286, "symmetry": "B1g", "relative_intensity": null, "raman_active": true, "kinetic_energy": "B 74%, O 26%", "motion": "stretches B–O antisymmetrically"}, {"frequency_cm-1": 1293, "symmetry": "B1u (∥ c)", "relative_intensity": 85, "raman_active": false, "kinetic_energy": "B 75%, O 25%", "motion": "stretches B–O antisymmetrically"}, {"frequency_cm-1": 1293, "symmetry": "B2g", "relative_intensity": null, "raman_active": true, "kinetic_energy": "B 75%, O 25%", "motion": "stretches B–O antisymmetrically"}, {"frequency_cm-1": 1295, "symmetry": "B3u (∥ a)", "relative_intensity": 25, "raman_active": false, "kinetic_energy": "B 74%, O 26%", "motion": "stretches B–O antisymmetrically"}, {"frequency_cm-1": 1338, "symmetry": "B1g", "relative_intensity": null, "raman_active": true, "kinetic_energy": "B 72%, O 28%", "motion": "stretches B–O antisymmetrically"}, {"frequency_cm-1": 1351, "symmetry": "B2u (∥ b)", "relative_intensity": 10, "raman_active": false, "kinetic_energy": "B 72%, O 28%", "motion": "stretches B–O antisymmetrically"}]}, "ground_state": {"method": "r²SCAN", "program": "our DFT code", "energy_above_hull_meV_per_atom": 0, "magnetic_order_without_4f_moments": "none"}, "notes_on_the_results": {"notes": ["The second strongest line, at 1293 cm⁻¹, is 85% as strong as the strongest, so a small error could make them change places.", "The Born charges, as means over directions and each element's atoms, are 1.39 for Cs, 1.10 for Li, 3.64 for Nd, 1.73 for B and −1.83 for O. A line's dipole needn't follow from the mean Born charges, since their principal values run from 0.82 to 1.40 for Li, from 0.38 to 2.76 for B and from −2.62 to −1.11 for O."]}, "run_times": {"this_property": ["Our DFT code, r²SCAN DFPT Γ-point phonons, permittivity and Born charges with their ground state (48 atoms, 16 k-points): 48 min on 16 vCPUs (Intel Xeon)."]}}